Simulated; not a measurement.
{"series": "β-Hydride elimination from iBu in MH3(iBu), in the gas", "what_changes": "the central atom, M", "about": "These values are gathered from the members' own records, and the series may have further members that aren't given here. A pair of members is compared in the methods that have both. The methods disagree on it if two put it in opposite orders, each by more than any stated margin, and it's otherwise too close to tell if one is within that margin. Signs are counted likewise. A percentage is null where the mean size is within the margin. Agreement between methods doesn't show that they're right.", "quantities": [{"quantity": "the reaction's enthalpy at 298 K, in kJ/mol", "methods_and_checks": ["Single points, in Gaussian bases, on PBE0-D3(BJ) structures, with shared vibrational and spin–orbit terms. CCSD(T) is in a triple-zeta basis, with MP2's correction to quadruple zeta. A member may never have been made. The check that follows covers only the members that are marked as within it. On 16 measured enthalpies of reductive elimination (of H2, CH4, SiH4 or a halogen, mostly from groups 13 and 14), ωB97M-V is off by a mean of 11 kJ/mol (3.7%), and passes the marks that were set beforehand."], "members": [{"member": "SiH3(iBu)", "ωB97M-V": 102.6, "PBE0-D3(BJ)": 111.5, "r²SCAN-D4": 102.1, "ωB97M(2)": 102.8, "CCSD(T)": 99.1}, {"member": "GeH3(iBu)", "ωB97M-V": 89.4, "PBE0-D3(BJ)": 97.9, "r²SCAN-D4": 88.1, "ωB97M(2)": 92.0, "CCSD(T)": 90.4}, {"member": "SnH3(iBu)", "ωB97M-V": 84.8, "PBE0-D3(BJ)": 93.0, "r²SCAN-D4": 83.8, "ωB97M(2)": 87.9, "CCSD(T)": 87.3}], "agreement": {"margin": 4.0, "all methods": {"on_each_member's_sign": {"agree": 3, "disagree": 0}, "on_each_pair's_order": {"agree": 2, "disagree": 0, "too_close_to_tell": 1}}, "PBE0-D3(BJ) against ωB97M-V": {"on_each_member's_sign": {"agree": 3, "disagree": 0}, "on_each_pair's_order": {"agree": 3, "disagree": 0}, "mean_difference": 8.53, "mean_absolute_difference_as_percent_of_the_mean_size": 9.2, "mean_absolute_difference_in_changes_between_members_as_percent_of_their_mean_size": 3.9}, "r²SCAN-D4 against ωB97M-V": {"on_each_member's_sign": {"agree": 3, "disagree": 0}, "on_each_pair's_order": {"agree": 3, "disagree": 0}, "mean_difference": -0.933, "mean_absolute_difference_as_percent_of_the_mean_size": 1.0, "mean_absolute_difference_in_changes_between_members_as_percent_of_their_mean_size": 4.5}, "ωB97M(2) against ωB97M-V": {"on_each_member's_sign": {"agree": 3, "disagree": 0}, "on_each_pair's_order": {"agree": 3, "disagree": 0}, "mean_difference": 1.97, "mean_absolute_difference_as_percent_of_the_mean_size": 2.1, "mean_absolute_difference_in_changes_between_members_as_percent_of_their_mean_size": 16.3}, "CCSD(T) against ωB97M-V": {"on_each_member's_sign": {"agree": 3, "disagree": 0}, "on_each_pair's_order": {"agree": 2, "disagree": 0, "too_close_to_tell": 1}, "mean_difference": 0.0, "mean_absolute_difference_as_percent_of_the_mean_size": 2.5, "mean_absolute_difference_in_changes_between_members_as_percent_of_their_mean_size": 33.7}}}, {"quantity": "the saddle point's enthalpy over the separate reactants at 298 K, in kJ/mol", "methods_and_checks": ["Single points, in Gaussian bases, on PBE0-D3(BJ) structures, with shared vibrational and spin–orbit terms. CCSD(T) is in a triple-zeta basis, with MP2's correction to quadruple zeta. A member may never have been made. The check that follows covers only the members that are marked as within it. A check on 9 measured activation energies (of β-hydride elimination from alkyls of B, Al and Ga, and of the decay of SiH4, Si2H6 and GeH4) missed its marks, as only 5 gave a saddle in PBE0. With ωB97M-V added for such saddles, 9 of the same cases give one, and ωB97M-V is off by a mean of 10 kJ/mol (6.3%), and most on Si2H6, whose saddle lies under its products. Its changes between like molecules are 83% off, and too few are clear for a verdict."], "members": [{"member": "SiH3(iBu)", "ωB97M-V": 293.9, "PBE0-D3(BJ)": 280.8, "r²SCAN-D4": 271.2, "ωB97M(2)": 302.3, "CCSD(T)": 301.5}, {"member": "GeH3(iBu)", "PBE0-D3(BJ)": 356.5, "r²SCAN-D4": 347.4, "ωB97M(2)": 376.1, "CCSD(T)": 376.7}, {"member": "SnH3(iBu)", "ωB97M-V": 310.0, "PBE0-D3(BJ)": 300.8, "r²SCAN-D4": 287.6, "ωB97M(2)": 316.9, "CCSD(T)": 316.7}]}]}